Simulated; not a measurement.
{"formula": "NaLiPu2Br8", "space_group": "P2/m", "property": "electric field gradients and quadrupole couplings", "method": {"name": "r²SCAN+U (U = 1 eV on Pu)", "program": "dft", "known_error": "In our tests on 74 crystals, none a known magnet or with a U, 83 quadrupole couplings lay typically 10% from the measured ones, but small ones can be far off, and in four salts with nearly degenerate d orbitals Fe's Mössbauer splittings were mostly 1.6 to 3 times too large."}, "notes": ["The gradients are for atoms at rest. Vzz is the tensor's principal value of largest size. A coupling is the size of eQVzz/h, for the isotope's tabulated quadrupole moment Q (Stone, IAEA, INDC(NDS)-0833, 2021). A site's number counts its element's sites in the structure's order.", "Spin–orbit coupling is left out, which can move the gradients at and beside Pu. In our tests it moved some heavy elements' by next to nothing, and Bi's in Bi₂Se₃ by over half.", "The remaining notes are on the crystal's structure and ground state.", "With spin–orbit coupling a gap in r²SCAN+U is usually too narrow, so it needn't be nearer the real one than the gap without.", "r²SCAN+U can choose the wrong magnetic order, or give one to a crystal that really has none."], "caution": "Some of these results are doubtful; see the notes after them.", "values": {"sites": {"Na": {"Vzz_1e21_V_per_m2": 0.54, "asymmetry": 0.78, "isotope": "23Na", "quadrupole_coupling_size_MHz": 1.35, "highest_NQR_line_MHz": 0.739}, "Li": {"Vzz_1e21_V_per_m2": 0.089, "asymmetry": 0.06, "isotope": "7Li", "quadrupole_coupling_size_MHz": 0.086, "highest_NQR_line_MHz": 0.043}, "Pu": {"Vzz_1e21_V_per_m2": null}, "Br1": {"Vzz_1e21_V_per_m2": -12.2, "asymmetry": 0.07, "Vzz_axis": "at 88° to its shortest bond (to Pu)", "isotope": "79Br", "quadrupole_coupling_size_MHz": 91.3, "highest_NQR_line_MHz": 45.7}, "Br2": {"Vzz_1e21_V_per_m2": -14.1, "asymmetry": 0.13, "Vzz_axis": "at 88° to its shortest bond (to Pu)", "isotope": "79Br", "quadrupole_coupling_size_MHz": 105, "highest_NQR_line_MHz": 52.6}, "Br3": {"Vzz_1e21_V_per_m2": 10.3, "asymmetry": 0.71, "Vzz_axis": "towards a neighbouring Pu", "isotope": "79Br", "quadrupole_coupling_size_MHz": 77.2, "highest_NQR_line_MHz": 41.8}}}, "structure": {"cell": {"a": 6.595, "b": 8.74, "c": 6.886, "beta": 93.39}, "sites": [["Na", "1a", 0, 0, 0], ["Li", "1b", 0, 0.5, 0], ["Pu", "2l", 0.5, 0.2538, 0.5], ["Br", "2m", 0.2735, 0, 0.6596], ["Br", "2n", 0.2679, 0.5, 0.6658], ["Br", "4o", 0.2258, 0.2641, 0.1668]], "relaxed_in": "r²SCAN+U (U = 1 eV on Pu)", "starting_structure": "a calculated one from the Alexandria database"}, "ground_state": {"method": "r²SCAN+U", "program": "dft", "energy_above_hull_meV_per_atom": 29, "magnetic_order": "antiferromagnetic", "kind_of_order_is_decided_in_this_method": false}, "notes_on_the_results": {"notes": ["In 10²¹ V/m², Vzz comes out as −21.3 (asymmetry 0.92) at Pu. That isn't given as a value, since the f shell may be partly filled, and this calculation can't be relied on for which of its orbitals are filled.", "By Löwdin's projections, Br1's p orbital along the axis of Vzz holds 1.85 electrons, and the two across it 1.75 each on average; Br2's p orbital along the axis of Vzz holds 1.84 electrons, and the two across it 1.74 each on average; Br3's p orbital along the axis of Vzz holds 1.76 electrons, and the two across it 1.87 each on average. These counts move charge from anions to cations, so they compare only between sites with like neighbours, and to about 0.03 electron. In our tests an imbalance of under 0.2 electron followed the gradient poorly.", "The gradients are those of the magnetic state, whose order, uneven filling of the orbitals or slight distortion can give a site a gradient or an asymmetry that the structure's symmetry forbids. Where it makes a site's atoms differ, the largest is given. Vzz runs from −12.2 to −10.9 at Br1 and from −14.1 to −12.7 at Br2. An NQR line leaves out the hyperfine field of that order, which would split it.", "Where the asymmetry is near 1, Vzz's sign and axis say little.", "The remaining notes are on the crystal's structure and ground state.", "The ground state's moments on plutonium are the spins alone, without the orbital moments that spin–orbit coupling brings. The real moments on plutonium, and their order, may be quite different, or they may vanish.", "The magnetic order is undecided, since the lowest states are too close to rank with confidence.", "An order of the f orbitals shifts atoms by up to 0.02 Å, which is averaged out in the structure that is given.", "The electrons with a U may settle in several states, and this is the lowest that a search found in this cell."]}, "run_times": {"this_property": ["r²SCAN+U single point with electric field gradients (24 atoms, 48 k-points, spin-polarised): 65 s on 16 vCPUs (Intel Xeon).", "r²SCAN+U single point (24 atoms, 48 k-points, spin-polarised): 2.0 min on 16 vCPUs (Intel Xeon).", "Together these used 50 vCPU-minutes."]}}